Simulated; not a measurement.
{"formula": "Zr11Rh4In9", "space_group": "Cmmm", "property": "relaxed structure and formation energy", "method": {"name": "r²SCAN", "program": "dft", "known_error": "On alloys and other crystals with few anions or none in our tests, it missed measured formation enthalpies by 0.05 eV per atom and volumes by 1.5% on average. Its competing phases and elements may have used any of our builds. Put on one zero, their energies agreed within 0.13 meV per atom in nine of ten, but about one magnetic run in fifty ended in another state."}, "notes": ["A learned potential took the relaxation's first steps, and DFT finished it. No distortion of lower symmetry was looked for, except any that an order of spins or orbitals brings, so the crystal may be unstable against one.", "The hull is built from a list of measured and predicted phases of these elements, in the same method. Most of those were relaxed by a learned potential and then loosely by DFT, which in a few left the potential's cell as it was.", "In our tests the cohesive energies of 22 transition metals missed by 0.4 eV per atom on average, and a compound carries its elements' errors in proportion.", "The states at the Fermi level are averaged over about 0.1 eV.", "A label such as Zr1 counts that element's sites, in the structure's order.", "The formation energy is relative to ω-Zr (lower in r²SCAN than its usual form), fcc Rh and tetragonal In.", "Our list of phases has no other structure of this formula, so none was compared."], "caution": "Some of these results are doubtful; see the notes after them.", "structure": {"cell": {"a": 14.079, "b": 20.944, "c": 3.381}, "sites": [["Zr", "2a", 0, 0, 0], ["Zr", "4g", 0.3152, 0, 0], ["Zr", "4i", 0, 0.1529, 0], ["Zr", "4i", 0, 0.3757, 0], ["Zr", "8p", 0.2411, 0.1738, 0], ["Rh", "8q", 0.1532, 0.397, 0.5], ["In", "2c", 0.5, 0, 0.5], ["In", "8q", 0.1043, 0.2603, 0.5], ["In", "8q", 0.1462, 0.0718, 0.5]], "relaxed_in": "r²SCAN", "before_relaxation": {"source": "a calculated one from the Alexandria database", "space_group": "Cmmm", "cell": {"a": 14.168, "b": 21.115, "c": 3.374}, "sites": [["Zr", "2a", 0, 0, 0], ["Zr", "4g", 0.3139, 0, 0], ["Zr", "4i", 0, 0.1532, 0], ["Zr", "4i", 0, 0.3753, 0], ["Zr", "8p", 0.2398, 0.1745, 0], ["Rh", "8q", 0.1532, 0.3974, 0.5], ["In", "2c", 0.5, 0, 0.5], ["In", "8q", 0.1045, 0.2606, 0.5], ["In", "8q", 0.1455, 0.0722, 0.5]]}}, "values": {"formation_energy_eV_per_atom": -0.601, "energy_above_hull_meV_per_atom": 28, "cohesive_energy_eV_per_atom": 5.02, "band_gap_eV": 0.0, "states_at_fermi_level_per_eV_per_atom": 0.47, "unenhanced_sommerfeld_coefficient_mJ_per_K2_per_mol_of_atoms": 1.11, "density_g_per_cm3": 8.16, "volume_Å3_per_atom": 20.77, "magnetic_order": "ferromagnetic", "kind_of_order_is_decided_in_this_method": false, "net_moment_μB_per_formula_unit": 0.98, "dimensions_of_bonding": 3, "is_polar": false, "nearest_neighbours_Å": {"Zr–Rh": 2.7, "Rh–In": 2.9, "Zr–In": 3.03}, "neighbours": {"Zr1": "8 In at 3.06 Å and 4 Zr (2 at 3.20 and 2 at 3.38 Å) [cuboctahedron]", "Zr2 and Zr4": "4 Rh at 2.78 Å, 6 In at 3.10 to 3.30 Å and 6 Zr at 3.38 to 3.79 Å", "Zr3": "8 In (4 at 3.16 and 4 at 3.17 Å) and 5 Zr (1 at 3.20, 2 at 3.38 and 2 at 3.42 Å)", "Zr5": "2 Rh at 2.70 Å (78° apart), 6 In (2 at 3.03, 2 at 3.08 and 2 at 3.14 Å) and 4 Zr (1 at 3.20, 2 at 3.38 and 1 at 3.42 Å)", "Rh": "6 Zr (2 at 2.70 and 4 at 2.78 Å) and 3 In (1 at 2.90, 1 at 2.94 and 1 at 3.05 Å)", "In1": "4 Rh at 3.05 Å, 8 Zr at 3.10 Å and 2 In at 3.38 Å", "In2 and In3": "3 In (1 at 2.94 to 3.01 and 2 at 3.38 Å), 1 Rh at 2.90 to 2.94 Å and 8 Zr at 3.03 to 3.30 Å [distorted anticuboctahedron]"}, "shortest_distances_of_other_pairs_Å": {"Rh–Rh": 3.38}, "lowest_mixture_of_other_formulas": [{"formula": "Zr5Rh2In4", "space_group": "Pbam", "share_of_atoms": 0.917, "formation_energy_eV_per_atom": -0.647, "structure_is_from": "the Materials Project"}, {"formula": "ZrIn", "space_group": "P4/mmm", "share_of_atoms": 0.083, "formation_energy_eV_per_atom": -0.434, "structure_is_from": "the Materials Project"}], "energy_above_that_mixture_meV_per_atom": 28}, "notes_on_the_results": {"notes": ["The magnetic order is undecided, since a rougher run with opposed spins, which are slight within the atomic spheres, ended near or below parallel spins and wasn't followed up. DFT often gives a metal weak moments that the real one lacks, so this one's may not be real."]}, "run_times": {"relaxation_and_ground_state": ["The learned potential PET-MAD, first guess at the structure, which DFT may not use (24 atoms): 10 s on 4 vCPUs (AMD EPYC).", "r²SCAN single point, 2 runs (24 atoms): 42 s (64 k-points, light settings) and 65 s (24 k-points, spin-polarised) on 4 vCPUs (Intel Xeon).", "r²SCAN single point, 11 runs: from 13 s (24 atoms, 192 k-points) to 3.0 min (48 atoms, 32 k-points, spin-polarised, light settings) on 16 vCPUs, summing to 9.1 min.", "r²SCAN relaxation, 4 runs (24 atoms): from 30 s (192 k-points, 4 steps) to 47 s (99 k-points, 5 steps) on 16 vCPUs, summing to 2.8 min.", "r²SCAN single point with band energies (24 atoms, 192 k-points, bands at 104 k-points, spin-polarised): 82 s on 16 vCPUs (AMD EPYC).", "Together these used 3.7 vCPU-hours."]}}